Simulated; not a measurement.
{"formula": "Ti2Ir2Sn", "space_group": "P4/mbm", "property": "electric field gradients and quadrupole couplings", "method": {"name": "r²SCAN", "program": "dft", "known_error": "These runs use's own PAW data, which differ from the ground state's."}, "notes": ["The gradients are for atoms at rest. Vzz is the tensor's principal value of largest size. A coupling is the size of eQVzz/h, for the isotope's tabulated quadrupole moment Q (Stone, IAEA, INDC(NDS)-0833, 2021).", "Spin–orbit coupling is left out, which can move the gradients at and beside Ir and Sn. In our tests it moved some heavy elements' by next to nothing, and Bi's in Bi₂Se₃ by over half."], "caution": "Some of these results are doubtful; see the notes after them.", "structure": {"cell": {"a": 7.463, "c": 2.976}, "sites": [["Ti", "4g", 0.1596, 0.6596, 0], ["Ir", "4h", 0.3673, 0.8673, 0.5], ["Sn", "2b", 0, 0, 0.5]], "relaxed_in": "r²SCAN", "starting_structure": "a calculated one from the Open Quantum Materials Database"}, "values": {"sites": {"Ti": {"Vzz_1e21_V_per_m2": 6.05, "asymmetry": 0.43, "isotope": "49Ti", "quadrupole_coupling_size_MHz": 36.2, "highest_NQR_line_MHz": 7.6}, "Ir": {"Vzz_1e21_V_per_m2": -10.8, "asymmetry": 0.65, "Vzz_axis": "at right angles to c (towards a neighbouring Ir)", "isotope": "191Ir", "quadrupole_coupling_size_MHz": 214, "highest_NQR_line_MHz": 114}, "Sn": {"Vzz_1e21_V_per_m2": 5.4, "asymmetry": 0.0}}}, "ground_state": {"method": "r²SCAN", "program": "dft", "energy_above_hull_meV_per_atom": 62, "magnetic_order": "none"}, "notes_on_the_results": {"notes": ["By Löwdin's projections in the DFT code, Ir's d orbitals hold 8.05 electrons, and dxy + dx²−y² − (dxz + dyz)/2 − dz² is −0.04, with z along the axis of Vzz. These counts move charge from anions to cations, so they compare only between sites with like neighbours, and to about 0.03 electron. A positive imbalance makes Vzz more positive, but uneven p orbitals, which aren't counted, often outweigh it.", "The gradient at Ir is less sure than the known error says.", "At Ti and Sn, a coarser mesh of k-points may change the gradient by up to a quarter, or by 0.04 × 10²¹ V/m² where it is small."]}, "run_times": {"this_property": ["r²SCAN single point with electric field gradients (10 atoms, 2,304 k-points): 97 s on 4 vCPUs (Intel Xeon).", "r²SCAN single point with electric field gradients on a coarser k-mesh as a check (10 atoms, 1,100 k-points): 53 s on 4 vCPUs (Intel Xeon).", "r²SCAN single point (10 atoms, 550 k-points): 29 s on 4 vCPUs (AMD EPYC).", "Together these used 12 vCPU-minutes."]}}